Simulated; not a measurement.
{"formula": "LiHSeO3", "space_group": "P2_12_12_1", "property": "phonon spectrum", "method": {"name": "harmonic phonons by finite displacements in r²SCAN", "program": "The DFT code for the forces and phonopy 4.13 for the dynamical matrices, with our own scripts for the force constants, their interpolation and the sums", "known_error": "In our tests of r²SCAN on insulators without moments, the highest optical frequency at Γ, without any longitudinal shift, was typically 1.3% from the measured one (91 crystals) and the entropy at 298 K 1.2% (62), with nine in ten within about 6 and 4%, but one soft polar mode was 30% too low. Those tests had phonopy's usual interpolation, and not this one, which hasn't been tested against measurement. It's least sure for the softest sound waves, which it can make too stiff or too soft, and so for the displacements, above all in layers, chains or molecules."}, "notes": ["The force constants are from frozen waves at 8 distinct wavevectors, on a superlattice that is at least 10 Å across. One further wave was calculated apart, and the interpolation doesn't use it.", "The LO–TO splitting is from Born charges and ε∞ found by perturbation theory with r²SCAN.", "The optical frequencies at Γ are without the shift of the longitudinal modes.", "The sums over the modes are given whether or not the crystal survives to each temperature, and leave out anharmonicity and thermal expansion.", "An instability between the calculated wavevectors could be missed, as could a weak one to a uniform strain.", "The Debye temperature is that of a Debye spectrum with the same mean frequency, and can lie far from the usual one, which rests on the sound waves.", "Wavevectors q are in the reciprocal axes of the conventional cell.", "The remaining notes are on the crystal's structure and ground state.", "The gap in r²SCAN is typically 20 to 30% too narrow, by our tests."], "structure": {"cell": {"a": 5.058, "b": 5.223, "c": 11.191}, "sites": [["Li", "4a", 0.0067, 0.0666, 0.1671], ["H", "4a", 0.0174, 0.0626, 0.5803], ["Se", "4a", 0.1182, 0.4845, 0.6027], ["O", "4a", 0.1424, 0.4135, 0.1929], ["O", "4a", 0.1808, 0.1437, 0.6155], ["O", "4a", 0.2366, 0.5422, 0.4658]], "relaxed_in": "r²SCAN", "starting_structure": "a calculated one from the Materials Project"}, "values": {"has_imaginary_modes": false, "highest_frequency_cm-1": 2968, "optical_frequencies_at_gamma_cm-1": [54, 57, 60, 68, 75, 75, 84, 100, 101, 109, 117, 123, 132, 146, 150, 156, 164, 239, 250, 261, 290, 293, 296, 310, 314, 317, 343, 347, 361, 361, 368, 412, 413, 420, 423, 430, 435, 463, 465, 473, 476, 488, 498, 500, 539, 573, 580, 586, 599, 788, 790, 801, 818, 851, 855, 856, 865, 871, 884, 885, 926, 1346, 1347, 1347, 1347, 2863, 2865, 2912, 2937], "highest_longitudinal_frequency_at_gamma_cm-1": 2968, "frequencies_at_zone_boundary_cm-1": {"q = (0, 0, 1/2)": [30, 30, 32, 32, 62, 62, 74, 74, 87, 87, 98, 98, 115, 115, 124, 124, 145, 145, 162, 162, 242, 242, 271, 271, 298, 298, 314, 314, 330, 330, 354, 354, 365, 365, 416, 416, 422, 422, 436, 436, 468, 468, 471, 471, 495, 495, 535, 535, 575, 575, 593, 593, 794, 794, 822, 822, 853, 853, 866, 866, 879, 879, 929, 929, 1346, 1346, 1348, 1348, 2863, 2863, 2937, 2937], "q = (1/2, 0, 0)": [44, 44, 60, 60, 65, 65, 78, 78, 89, 89, 108, 108, 115, 115, 125, 125, 177, 177, 197, 197, 234, 234, 256, 256, 284, 284, 308, 308, 333, 333, 349, 349, 364, 364, 381, 381, 429, 429, 445, 445, 471, 471, 482, 482, 515, 515, 523, 523, 585, 585, 586, 586, 787, 787, 799, 799, 863, 863, 866, 866, 879, 879, 892, 892, 1348, 1348, 1348, 1348, 2913, 2913, 2927, 2927], "q = (1/2, 0, 1/2)": [46, 46, 51, 51, 75, 75, 78, 78, 96, 96, 109, 109, 116, 116, 122, 122, 183, 183, 185, 185, 235, 235, 256, 256, 282, 282, 310, 310, 333, 333, 358, 358, 363, 363, 371, 371, 433, 433, 444, 444, 476, 476, 480, 480, 502, 502, 533, 533, 586, 586, 586, 586, 789, 789, 798, 798, 862, 862, 868, 868, 881, 881, 890, 890, 1348, 1348, 1348, 1348, 2919, 2919, 2920, 2920], "q = (0, 1/2, 0)": [52, 52, 63, 63, 74, 74, 83, 83, 105, 105, 110, 110, 115, 115, 121, 121, 136, 136, 172, 172, 218, 218, 247, 247, 308, 308, 312, 312, 324, 324, 345, 345, 374, 374, 407, 407, 422, 422, 450, 450, 473, 473, 486, 486, 499, 499, 514, 514, 581, 581, 641, 641, 791, 791, 810, 810, 854, 854, 866, 866, 869, 869, 885, 885, 1349, 1349, 1357, 1357, 2862, 2862, 2942, 2942], "q = (1/2, 1/2, 0)": [56, 56, 66, 66, 80, 80, 84, 84, 94, 94, 110, 110, 113, 113, 132, 132, 170, 170, 182, 182, 217, 217, 232, 232, 311, 311, 313, 313, 326, 326, 351, 351, 375, 375, 382, 382, 429, 429, 444, 444, 466, 466, 475, 475, 497, 497, 506, 506, 610, 610, 611, 611, 792, 792, 799, 799, 862, 862, 867, 867, 871, 871, 878, 878, 1351, 1351, 1352, 1352, 2909, 2909, 2912, 2912], "q = (0, 1/2, 1/2)": [58, 58, 62, 62, 77, 77, 82, 82, 108, 108, 113, 113, 115, 115, 123, 123, 131, 131, 167, 167, 218, 218, 246, 246, 308, 308, 309, 309, 332, 332, 343, 343, 369, 369, 404, 404, 431, 431, 445, 445, 480, 480, 480, 480, 500, 500, 514, 514, 583, 583, 636, 636, 798, 798, 808, 808, 858, 858, 864, 864, 869, 869, 883, 883, 1349, 1349, 1357, 1357, 2862, 2862, 2942, 2942], "q = (1/2, 1/2, 1/2)": [65, 65, 65, 65, 79, 79, 79, 79, 104, 104, 104, 104, 123, 123, 123, 123, 176, 176, 176, 176, 223, 223, 223, 223, 311, 311, 311, 311, 341, 341, 341, 341, 378, 378, 378, 378, 436, 436, 436, 436, 471, 471, 471, 471, 502, 502, 502, 502, 611, 611, 611, 611, 796, 796, 796, 796, 864, 864, 864, 864, 874, 874, 874, 874, 1351, 1351, 1351, 1351, 2910, 2910, 2910, 2910]}, "dispersion_cm-1": {"(ζ, 0, 0)": {"ζ = 0": [0, 0, 0, 54, 57, 60, 68, 75, 79, 84, 100, 101, 109, 117, 123, 132, 148, 150, 156, 170, 239, 250, 261, 290, 294, 296, 310, 317, 320, 343, 352, 361, 361, 370, 412, 413, 421, 423, 430, 435, 465, 473, 476, 488, 498, 500, 510, 547, 573, 580, 586, 599, 788, 790, 809, 818, 851, 855, 865, 871, 871, 884, 898, 926, 1346, 1347, 1347, 1350, 2863, 2912, 2937, 2942], "ζ = 1/4*": [30, 35, 43, 58, 63, 66, 72, 80, 86, 95, 98, 102, 108, 123, 124, 126, 154, 163, 173, 179, 235, 246, 259, 283, 286, 294, 310, 312, 323, 340, 342, 360, 365, 369, 378, 403, 424, 430, 436, 445, 472, 474, 475, 486, 502, 510, 514, 538, 577, 582, 587, 594, 789, 790, 800, 811, 858, 861, 865, 868, 870, 881, 892, 912, 1347, 1347, 1348, 1350, 2885, 2917, 2930, 2937], "ζ = 1/2": [44, 44, 60, 60, 65, 65, 78, 78, 89, 89, 108, 108, 115, 115, 125, 125, 177, 177, 197, 197, 234, 234, 256, 256, 284, 284, 308, 308, 333, 333, 349, 349, 364, 364, 381, 381, 429, 429, 445, 445, 471, 471, 482, 482, 515, 515, 523, 523, 585, 585, 586, 586, 787, 787, 799, 799, 863, 863, 866, 866, 879, 879, 892, 892, 1348, 1348, 1348, 1348, 2913, 2913, 2927, 2927]}, "(0, ζ, 0)": {"ζ = 0": [0, 0, 0, 54, 57, 60, 68, 75, 76, 84, 99, 101, 115, 118, 123, 132, 146, 150, 162, 164, 239, 250, 261, 293, 296, 302, 310, 314, 318, 343, 347, 361, 361, 368, 413, 416, 420, 423, 430, 439, 463, 473, 476, 488, 495, 500, 501, 539, 573, 580, 599, 655, 788, 790, 801, 819, 851, 855, 856, 871, 873, 884, 885, 926, 1346, 1347, 1347, 1356, 2863, 2865, 2912, 2968], "ζ = 1/4*": [29, 35, 51, 62, 66, 69, 72, 81, 89, 94, 100, 110, 113, 120, 123, 124, 133, 151, 164, 165, 220, 238, 259, 280, 293, 306, 311, 313, 321, 338, 342, 359, 366, 367, 407, 413, 421, 422, 438, 449, 469, 473, 479, 488, 499, 503, 507, 521, 577, 581, 620, 651, 790, 791, 803, 816, 852, 855, 859, 869, 872, 876, 880, 909, 1347, 1348, 1353, 1357, 2860, 2864, 2926, 2957], "ζ = 1/2": [52, 52, 63, 63, 74, 74, 83, 83, 105, 105, 110, 110, 115, 115, 121, 121, 136, 136, 172, 172, 218, 218, 247, 247, 308, 308, 312, 312, 324, 324, 345, 345, 374, 374, 407, 407, 422, 422, 450, 450, 473, 473, 486, 486, 499, 499, 514, 514, 581, 581, 641, 641, 791, 791, 810, 810, 854, 854, 866, 866, 869, 869, 885, 885, 1349, 1349, 1357, 1357, 2862, 2862, 2942, 2942]}, "(0, 0, ζ)": {"ζ = 0": [0, 0, 0, 54, 58, 60, 75, 75, 77, 84, 99, 101, 109, 117, 123, 132, 146, 150, 156, 164, 239, 250, 261, 290, 293, 296, 314, 315, 317, 343, 347, 361, 361, 368, 412, 413, 420, 430, 435, 435, 463, 465, 473, 483, 488, 498, 529, 539, 573, 580, 586, 599, 788, 801, 818, 825, 851, 856, 865, 869, 871, 885, 926, 932, 1346, 1347, 1347, 1348, 2863, 2865, 2937, 2938], "ζ = 1/4*": [15, 17, 31, 44, 52, 71, 73, 74, 76, 87, 96, 108, 109, 114, 120, 136, 137, 153, 154, 165, 239, 247, 264, 281, 296, 298, 314, 315, 320, 339, 349, 359, 363, 367, 414, 415, 419, 427, 436, 436, 465, 467, 472, 477, 492, 497, 531, 538, 573, 578, 589, 597, 790, 799, 820, 824, 851, 855, 865, 868, 874, 883, 927, 931, 1346, 1346, 1348, 1348, 2863, 2864, 2937, 2938], "ζ = 1/2": [30, 30, 32, 32, 62, 62, 74, 74, 87, 87, 98, 98, 115, 115, 124, 124, 145, 145, 162, 162, 242, 242, 271, 271, 298, 298, 314, 314, 330, 330, 354, 354, 365, 365, 416, 416, 422, 422, 436, 436, 468, 468, 471, 471, 495, 495, 535, 535, 575, 575, 593, 593, 794, 794, 822, 822, 853, 853, 866, 866, 879, 879, 929, 929, 1346, 1346, 1348, 1348, 2863, 2863, 2937, 2937]}}, "density_of_states": {"bin_width_cm-1": 200, "percent_of_modes": [28, 21, 21, 6, 13, 0, 6, 0, 0, 0, 0, 0, 0, 0, 6]}, "mean_frequency_cm-1": 589, "mean_frequency_by_element_cm-1": {"Li": 407, "H": 1619, "Se": 241, "O": 423}, "debye_temperature_of_the_mean_frequency_K": 1130, "widest_gap_cm-1": 1503, "branch_groups": [{"branches": 20, "range_cm-1": [0, 199], "kinetic_energy_percent": {"O": 55, "Se": 40}}, {"branches": 20, "range_cm-1": [209, 452], "kinetic_energy_percent": {"O": 58, "Li": 32}}, {"branches": 8, "range_cm-1": [463, 547], "kinetic_energy_percent": {"Li": 60, "O": 35}}, {"branches": 4, "range_cm-1": [573, 655], "kinetic_energy_percent": {"O": 77, "Se": 17}}, {"branches": 4, "range_cm-1": [787, 825], "kinetic_energy_percent": {"O": 70, "Se": 17, "H": 13}}, {"branches": 8, "range_cm-1": [851, 932], "kinetic_energy_percent": {"O": 51, "H": 41}}, {"branches": 4, "range_cm-1": [1346, 1357], "kinetic_energy_percent": {"H": 94}}, {"branches": 4, "range_cm-1": [2860, 2968], "kinetic_energy_percent": {"H": 93}}], "zero_point_energy_meV_per_atom": 109.6, "vibrational_free_energy_meV_per_atom": {"50 K": 109, "100 K": 107, "200 K": 97, "298 K": 81, "600 K": 2, "1000 K": -154}, "vibrational_entropy_J_per_K_mol_atoms": {"50 K": 2.2, "100 K": 5.9, "200 K": 12.7, "298 K": 18.5, "600 K": 31.5, "1000 K": 42.6}, "isochoric_heat_capacity_J_per_K_mol_atoms": {"50 K": 3.8, "100 K": 7.3, "200 K": 12.7, "298 K": 16.1, "600 K": 20.7, "1000 K": 22.7}, "isochoric_specific_heat_at_298_K_J_per_g_K": 0.715, "mean_on_site_force_constant_N_per_m": {"Li": 73, "H": 205, "Se": 578, "O": 285}, "rms_displacement_along_one_axis_at_298_K_Å": {"Li": 0.138, "H": 0.177, "Se": 0.12, "O": 0.149}, "rms_displacement_along_one_axis_at_0_K_Å": {"Li": 0.085, "H": 0.128, "Se": 0.046, "O": 0.071}, "rms_displacement_by_axis_at_298_K_Å": {"Li": {"a": 0.145, "b": 0.143, "c": 0.124}, "H": {"a": 0.172, "b": 0.158, "c": 0.198}, "Se": {"a": 0.119, "b": 0.124, "c": 0.117}, "O": {"a": 0.152, "b": 0.144, "c": 0.15}}}, "ground_state": {"method": "r²SCAN", "program": "dft", "energy_above_hull_meV_per_atom": 0, "magnetic_order": "none"}, "notes_on_the_results": {"notes": ["For the interpolation, each force constant, apart from the dipoles' part, which is summed by Ewald's method, is shared among its pair's periodic images, with weights that fall as the seventh power of their distance, and the shares are then adjusted to meet Born and Huang's conditions of rotational invariance and zero stress. That leaves the modes at the superlattice's own wavevectors as they were calculated.", "Calculated apart, the lowest mode is 20 cm⁻¹ at q = (0, 1/6, 0), where the interpolation gives 20.", "The zone's boundary is listed only where a wave doubles the cell. The softest mode there has 59% of its kinetic energy on Se and 36% on O, and moves the atoms mostly along b.", "The dispersion's lines are in the reciprocal axes of the conventional cell, and run from Γ up to the wave that doubles the primitive cell. A point with * is interpolated, which is least sure for the lowest branches, and can make a real mode imaginary, or an imaginary one real. At ζ = 0 the longitudinal modes have their shift for that direction."]}, "run_times": {"this_property": ["r²SCAN single point, 2 runs (24 atoms): 22 s (48 k-points) and 26 s (64 k-points) on 4 vCPUs (AMD EPYC).", "r²SCAN single point, 182 runs: from 8 s (24 atoms, 64 k-points) to 54 s (144 atoms, 8 k-points) on 16 vCPUs, summing to 63 min.", "r²SCAN DFPT permittivity and Born charges with their ground state (24 atoms, 32 k-points, further k-points of its own for the field's response): 15 s on 16 vCPUs (AMD EPYC).", "phonopy, phonon spectrum and thermal properties from given force constants (24 atoms): 7 s on 4 vCPUs (AMD EPYC).", "phonopy, phonon spectrum and thermal properties from given force constants (24 atoms): 43 s on 1 vCPU (Intel Xeon).", "phonopy, phonon density of states from given force constants (24 atoms): 9 s on 1 vCPU (Intel Xeon).", "phonopy, phonon dispersion from given force constants (24 atoms): 1 s on 1 vCPU (Intel Xeon).", "Together these used 17 vCPU-hours."]}}